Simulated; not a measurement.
{"formula": "Mg(OH)F", "space_group": "Pnma", "property": "large polarons", "method": {"name": "r²SCAN, by Fröhlich's model and Feynman's solution of it, from the band masses, the Born charges and the vibrations at Γ", "program": "dft", "known_error": "In our tests on six simple semiconductors and halides, the electrons' coupling lay within 20% of the value that follows from measurements in five (listed by Devreese, arXiv:cond-mat/0004497) and was half of it in CuCl (whose measured phonon we took from memory), and holes, edges of d or f bands and compounds of Pb, Bi or Po weren't tested."}, "notes": ["Masses are in electron masses, at the polar phonons' energy from each band edge, and α is the Fröhlich coupling. The model leaves out short-range forces, which can trap a carrier whatever its α.", "The remaining notes are on the crystal's structure and ground state.", "The gap in r²SCAN is typically 20 to 30% too narrow, by our tests."], "caution": "Some of these results are doubtful; see the notes after them.", "values": {"electron_frohlich_coupling": 2.61, "electron_polaron_binding_meV": 209, "electron_polaron_mass_m_e": 0.83, "hole_frohlich_coupling": 7.02, "hole_polaron_binding_meV": null, "hole_polaron_mass_m_e": null, "mean_longitudinal_polar_phonon_meV": 77}, "structure": {"cell": {"a": 10.104, "b": 3.083, "c": 4.614}, "sites": [["Mg", "4c", 0.1321, 0.25, 0.0072], ["O", "4c", 0.4528, 0.25, 0.2823], ["H", "4c", 0.4349, 0.25, 0.0777], ["F", "4c", 0.2923, 0.25, 0.7474]], "relaxed_in": "r²SCAN", "starting_structure": "a measured one from the Crystallography Open Database"}, "ground_state": {"method": "r²SCAN", "program": "dft", "energy_above_hull_meV_per_atom": 0, "magnetic_order": "none"}, "notes_on_the_results": {"notes": ["ε∞ is 2.23 and ε₀ is 5.89, and 1/ε∞ − 1/ε₀, as a mean over directions, is 0.277. The longitudinal polar modes that screen most lie between 59 and 99 meV.", "Electrons, at Γ: the conductivity mass is 0.49, and α uses ⟨√m⟩² = 0.49. Summed over the polar modes, α is 2.61, and with a mean phonon of 77 meV the length √(ħ/2mω) is 10.0 Å. The polaron is bound by 209 meV, and its mass is 0.83.", "Holes, at Γ: the conductivity mass is 2.3, and α uses ⟨√m⟩² = 3.5, over 2 bands. Summed over the polar modes, α is 7.02, and with a mean phonon of 77 meV the length √(ħ/2mω) is 3.8 Å. The polaron is bound by 624 meV, and its mass is 560. With the band's anisotropy, the coupling is taken to add to the polaron's mass as α = 11.64 would in a round band. The bands' mixing, which is left out, would make the polaron heavier. By direction and band, the masses run from about 0.80 to 60 or more, so one mass stands for them only roughly. The polaron's binding and mass count as no value, since so strongly coupled a carrier may well trap itself and hop, which a large polaron's model doesn't describe."]}, "run_times": {"this_property": ["r²SCAN DFPT Γ-point phonons, permittivity and Born charges with their ground state (16 atoms, 64 k-points, further k-points of its own for the field's response): 24 s on 16 vCPUs (AMD EPYC).", "r²SCAN single point with band energies (16 atoms, 64 k-points, bands at 56 k-points): 11 s on 4 vCPUs (AMD EPYC).", "Together these used 7.1 vCPU-minutes."]}}